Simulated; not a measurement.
{"formula": "Bi7Ta3O18", "space_group": "P1", "property": "point defect", "of": {"defect": "interstitial Bi"}, "method": {"name": "HSE06 supercell at one k-point, with the atoms held where r²SCAN left them after a search in PBEsol, and corrected for its size", "program": "VASP 6.6.1, with our DFT code for the band gap and the permittivities, and pydefect 0.10.1 for the correction", "known_error": "This sort of defect wasn't checked systematically, but donors' levels deeper than 0.1 eV were 0.3 eV from measured ones on average, and anion vacancies' 0.5 eV."}, "notes": ["Charges from +3 to +1 were calculated, in a supercell of 112 atoms whose images lie 10.1 Å apart. There, at one mean-value k-point, away from Γ, VASP relaxed twelve defect structures with PBEsol, and then, with r²SCAN, the best at each charge that the defect held. A relaxation stops, often at its first step in the second functional, once it is predicted to gain under 4 meV more in the first or 8 meV in the second, and that gain is counted. One that runs out of steps may have up to 50 meV left. The size correction (after Kumagai and Oba) uses a static permittivity of 36 to 100 by axis.", "The search stops at a charge of +3, though the defect has more electrons to lose. So a level may be missing where the Fermi level is low.", "Only its likeliest places were calculated, so a lower one may have been missed. Only the nearest neighbours are listed, so longer bonds may be left out.", "In such a compound of Bi and Ta, HSE06's gap may be too wide as well as too narrow, and the levels' depths err with it.", "The remaining notes are on the crystal's structure and ground state.", "With spin–orbit coupling a gap in r²SCAN is usually too narrow, so it needn't be nearer the real one than the gap without."], "caution": "Some of these results are doubtful; see the notes after them.", "values": {"host_band_gap_eV": 3.66, "stable_charges": null, "transition_levels": [{"charges": "+3/+1", "above_valence_band_eV": 2.49, "below_conduction_band_eV": 1.17}, {"charges": "+1/0", "above_valence_band_eV": null, "below_conduction_band_eV": null}]}, "structure": {"cell": {"a": 6.655, "b": 7.613, "c": 16.687, "alpha": 103.15, "beta": 94.23, "gamma": 90.06}, "sites": [["Bi", "1a", 0, 0, 0], ["Bi", "1a", 0.0025, 0.4811, 0.9764], ["Bi", "1a", 0.132, 0.0336, 0.5845], ["Bi", "1a", 0.1297, 0.5413, 0.6197], ["Bi", "1a", 0.2998, 0.9045, 0.7992], ["Bi", "1a", 0.3573, 0.3889, 0.7959], ["Bi", "1a", 0.4681, 0.7556, 0.016], ["Bi", "1a", 0.4751, 0.2534, 0.0173], ["Bi", "1a", 0.6162, 0.8046, 0.616], ["Bi", "1a", 0.6292, 0.2927, 0.5884], ["Bi", "1a", 0.669, 0.0984, 0.2009], ["Bi", "1a", 0.7206, 0.5939, 0.1897], ["Bi", "1a", 0.9013, 0.7033, 0.4116], ["Bi", "1a", 0.9587, 0.2159, 0.4048], ["Ta", "1a", 0.1915, 0.8427, 0.188], ["Ta", "1a", 0.1952, 0.341, 0.1902], ["Ta", "1a", 0.418, 0.4611, 0.4167], ["Ta", "1a", 0.4237, 0.9566, 0.4119], ["Ta", "1a", 0.828, 0.6462, 0.7936], ["Ta", "1a", 0.8334, 0.1417, 0.7908], ["O", "1a", 0.1228, 0.579, 0.7598], ["O", "1a", 0.1276, 0.1781, 0.7781], ["O", "1a", 0.1179, 0.505, 0.434], ["O", "1a", 0.1239, 0.9272, 0.4443], ["O", "1a", 0.1348, 0.5978, 0.2007], ["O", "1a", 0.1625, 0.3143, 0.0606], ["O", "1a", 0.1655, 0.739, 0.0616], ["O", "1a", 0.2421, 0.0777, 0.1605], ["O", "1a", 0.2882, 0.8222, 0.6656], ["O", "1a", 0.303, 0.9275, 0.2993], ["O", "1a", 0.3086, 0.9812, 0.9652], ["O", "1a", 0.3179, 0.3677, 0.2978], ["O", "1a", 0.316, 0.4717, 0.9347], ["O", "1a", 0.333, 0.3243, 0.6473], ["O", "1a", 0.3575, 0.2192, 0.4375], ["O", "1a", 0.4568, 0.9779, 0.5372], ["O", "1a", 0.4601, 0.563, 0.5369], ["O", "1a", 0.4711, 0.6983, 0.3952], ["O", "1a", 0.4912, 0.3664, 0.156], ["O", "1a", 0.4913, 0.7872, 0.1577], ["O", "1a", 0.5472, 0.1005, 0.8026], ["O", "1a", 0.553, 0.7032, 0.8035], ["O", "1a", 0.6449, 0.0378, 0.0725], ["O", "1a", 0.6947, 0.0068, 0.4012], ["O", "1a", 0.6992, 0.4034, 0.4058], ["O", "1a", 0.7378, 0.5294, 0.0644], ["O", "1a", 0.7766, 0.5397, 0.6687], ["O", "1a", 0.7744, 0.1382, 0.6723], ["O", "1a", 0.798, 0.41, 0.8208], ["O", "1a", 0.8812, 0.7813, 0.5385], ["O", "1a", 0.8872, 0.8817, 0.764], ["O", "1a", 0.9038, 0.1604, 0.912], ["O", "1a", 0.9113, 0.8939, 0.197], ["O", "1a", 0.9153, 0.2987, 0.2016], ["O", "1a", 0.9311, 0.7474, 0.9066], ["O", "1a", 0.9693, 0.2572, 0.533]], "relaxed_in": "r²SCAN", "starting_structure": "a measured one from the Crystallography Open Database"}, "ground_state": {"method": "r²SCAN", "program": "our DFT code", "energy_above_hull_meV_per_atom": 3, "magnetic_order": "none"}, "notes_on_the_results": {"notes": ["VASP then ran HSE06 on four of the defect's structures and on the perfect cell, with the atoms held. Those are the states that were stable in r²SCAN or might become so, and the hybrid hasn't tested any other charge. The valence-band top is the perfect cell's highest level, moved by r²SCAN's step from its k-point to the true top, and the gap of 3.7 eV is HSE06's by our DFT code. These values leave out spin–orbit coupling, which narrows the ground state's gap by 0.33 eV.", "The study in r²SCAN has these doubts. No charge more negative than +1 was calculated. The defect may rearrange again to take more carriers, so which of those are stable isn't known. The hybrid ran only on its structures, so a level beside a charge of 0 isn't settled here either.", "As the Fermi level rises through the gap, the defect's charge seems to go from +3 to +1, then 0. (+3/+1) lies 2.49 eV above the valence-band top and 1.17 eV below the conduction-band bottom. It takes more than one electron at once (negative U), and there the charge +2 lies 0.65 eV higher. (+1/0) isn't settled: at a charge of 0, its electron might trap itself in so polar a crystal, and no distortion that would trap it was calculated. It isn't known whether the defect can turn negative.", "Counting from the valence-band top, the study from r²SCAN's energies, in the same gap, has (+3/+1) at 2.51 eV; (+1/0) not settled. Not all of that study's levels are settled.", "At a charge of +3, it has 5 O at 2.19 to 2.56 Å. At a charge of +1, it has 4 O at 2.27 to 2.40 Å, and one Bi atom has moved 1.4 Å away from it.", "The remaining notes are on the crystal's structure and ground state.", "The ground state's band edges weren't searched for again with spin–orbit coupling, so its gap with that may be too wide.", "Without spin–orbit coupling, a wide gap in r²SCAN of an oxide of Bi is typically within about 10% of the measured edge of absorption."]}, "run_times": {"this_property": ["Our DFT code, r²SCAN single point (56 atoms, 12 k-points): 28 s on 16 vCPUs (AMD EPYC).", "Our DFT code, HSE06 single point with band energies (56 atoms, 9 k-points, bands at 3 k-points): 6.4 min on 32 vCPUs (AMD EPYC).", "Our DFT code, r²SCAN single point with band energies (56 atoms, 32 k-points, bands at 4 k-points): 45 s on 16 vCPUs (AMD EPYC).", "Our DFT code, r²SCAN DFPT Γ-point phonons, permittivity and Born charges with their ground state (56 atoms, 12 k-points, further k-points of its own for the field's response): 12 min on 16 vCPUs (AMD EPYC).", "pydefect, finite-size charge corrections, 26 runs: 2 to 10 s each on 4 vCPUs, summing to 1.8 min.", "Its runs, timed or not, include those on the perfect crystal, and the semilocal search for the defect's structures."]}}